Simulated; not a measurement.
{"formula": "Mg2ZnSeS2", "space_group": "Cmc2_1", "property": "point defect", "of": {"defect": "interstitial H"}, "method": {"name": "r²SCAN supercell at one k-point, searched from several starting structures in PBEsol, corrected for its size, and set against HSE06's band edges", "program": "VASP 6.6.1, with our DFT code for the band edges and the permittivity, and pydefect 0.10.1 for the correction", "known_error": "Hydrogen's levels were 0.07 eV from measured ones on average in eight semiconductors, though in wide gaps it came out deep where a shallow state is also seen; formation energies were 0.5 eV off for Schottky and Frenkel pairs, nearly all in halides, and a like calculation of neutral oxygen vacancies was 0.8 eV off."}, "notes": ["Charges from +1 to −1 were calculated, in a supercell of 48 atoms whose images lie 9.6 Å apart. There, at one mean-value k-point, away from Γ, VASP relaxed eleven defect structures with PBEsol, and then, with r²SCAN, the best at each charge that the defect held. A relaxation stops, often at its first step in the second functional, once it is predicted to gain under 4 meV more in the first or 8 meV in the second, and that gain is counted. One that runs out of steps may have up to 50 meV left. The size correction (after Kumagai and Oba) uses a static permittivity of 7.0 to 7.6 by axis.", "H₂ is taken as no richer than at 1000 K and 1 bar, and all else is at 0 K. Steam and hydrogen's other gaseous compounds are counted only as solids at 0 K, so in a crystal that hydrogen reduces easily the true formation energy is higher.", "Only its likeliest places were calculated, so a lower one may have been missed. Only the nearest neighbours are listed, so longer bonds may be left out. HSE06 often makes so wide a gap too narrow, by a few tenths of an eV or, in the widest, by over 2 eV, so levels may lie further from one edge or both than is given, and one just inside the true gap may be missed. The edges' error also passes into the formation energies of charged states, and of those with a shallow or localised carrier.", "The remaining notes are on the crystal's structure and ground state.", "The gap in r²SCAN is typically 20 to 30% too narrow, by our tests."], "structure": {"cell": {"a": 11.991, "b": 6.971, "c": 6.532}, "sites": [["Mg", "8b", 0.1706, 0.1625, 0], ["Zn", "4a", 0, 0.3251, 0.4845], ["Se", "4a", 0, 0.3421, 0.8607], ["S", "8b", 0.163, 0.1692, 0.3759]], "relaxed_in": "r²SCAN", "starting_structure": "a calculated one from the Alexandria database"}, "values": {"host_band_gap_eV": 3.81, "stable_charges": [1, -1], "transition_levels": [{"charges": "+1/-1", "above_valence_band_eV": 2.19, "below_conduction_band_eV": 1.62}], "formation_energy_with_fermi_level_at_valence_band_top_eV": {"+1": 0.03, "0": 2.87, "-1": 4.42}, "formation_energy_with_fermi_level_in_mid_gap_eV": 1.94, "growth_for_these_energies": {"favours_the_defect": "most", "chemical_potentials_from_elements_at_0_K_eV": {"H": -0.71}, "in_equilibrium_with": ["H₂ gas at 1000 K and 1 bar"]}}, "ground_state": {"method": "r²SCAN", "program": "our DFT code", "energy_above_hull_meV_per_atom": 36, "magnetic_order": "none"}, "notes_on_the_results": {"notes": ["Aligned by the mean electrostatic potential, HSE06's valence-band top lies 0.40 eV below r²SCAN's, and its conduction-band bottom 0.04 eV above r²SCAN's, whose gap is 3.37 eV with the supercell's settings. Unless it is said below, a deep level stays put while those edges move, so its depth changes by that edge's shift.", "The level (+1/−1) takes more than one electron at once (negative U), and there the charge 0 lies 0.65 eV higher.", "At a charge of +1, it has 1 S at 1.36 Å, and one Zn atom has moved 0.8 Å away from it. At a charge of −1, it has 1 Zn at 1.66 Å and 2 Mg at 2.08 Å, and one Zn atom has moved 0.9 Å towards it."]}, "run_times": {"this_property": ["Our DFT code, r²SCAN single point (12 atoms, 36 k-points): 14 s on 4 vCPUs (Intel Xeon Platinum 8259CL).", "Our DFT code, HSE06 single point (12 atoms, 3×3×3 k-mesh): 29 s on 16 vCPUs (AMD EPYC).", "Our DFT code, r²SCAN single point with band energies (12 atoms, 105 k-points, bands at 4 k-points): 11 s on 4 vCPUs (Intel Xeon 6975P-C).", "Our DFT code, r²SCAN DFPT Γ-point phonons, permittivity and Born charges with their ground state (12 atoms, 36 k-points, further k-points of its own for the field's response): 39 s on 16 vCPUs (AMD EPYC).", "pydefect, finite-size charge corrections, 11 runs: 2 to 3 s each on 4 vCPUs, summing to 23 s.", "Its runs, timed or not, include those on the perfect crystal, and any on an element, but not those behind its hull of competing phases."]}}